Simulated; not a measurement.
{"formula": "Zr3Si", "space_group": "Pnma", "property": "Bader charges", "method": {"name": "r²SCAN, with Bader's analysis of the density", "program": "our DFT code", "known_error": "In our tests on over 100 crystals, our DFT code's and VASP's mean charges of an element differed by 0.01 e in the median, and by about 0.3 e at most, in perchlorates, where our DFT code's match a calculation with all the electrons."}, "notes": ["Sites are numbered by element in the order of the structure's list, and are given only where an element's atoms differ by 0.05 e or more.", "A Bader charge is not an oxidation state: in a salt it's usually smaller, and in an alloy it also counts how the atoms share the space.", "Our own script averages the atoms' charges, and gives any maximum of the density on a bond between two like atoms of a non-metal or metalloid to those atoms.", "Electrons between the atoms, as in an electride, count as an atom's unless the density has a maximum there."], "structure": {"cell": {"a": 6.999, "b": 8.517, "c": 5.612}, "sites": [["Zr", "4c", 0.0246, 0.25, 0.1193], ["Zr", "8d", 0.1856, 0.0426, 0.6383], ["Si", "4c", 0.3872, 0.25, 0.9145]], "relaxed_in": "r²SCAN", "starting_structure": "a calculated one from the Alexandria database"}, "values": {"mean_charges_e": {"Zr": 0.74, "Si": -2.23}, "charges_of_unlike_sites_e": {"Zr1": 0.88, "Zr2": 0.67}, "mean_basin_volumes_Å3": {"Zr": 19.5, "Si": 25.2}}, "ground_state": {"method": "r²SCAN", "program": "our DFT code", "energy_above_hull_meV_per_atom": 69, "magnetic_order": "none"}, "notes_on_the_results": {"notes": ["The remaining notes are on the crystal's structure and ground state.", "Another structure of this formula, one from the Materials Project in space group P4_2/n, lies 45 meV per atom below the crystal."]}, "run_times": {"this_property": ["Our DFT code, r²SCAN single point with Bader charges (16 atoms, 280 k-points): 19 s on 16 vCPUs (AMD EPYC)."]}}